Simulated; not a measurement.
{"material": "amorphous Ge₂₃Sb₁₈Te₄₈Se₁₁", "nominal_atomic_percent": {"Ge": 23.0, "Sb": 18.0, "Se": 11.0, "Te": 48.0}, "how_its_cells_were_made": "A learned potential (a NEP) cooled 6 melts of about 100 atoms (starting temperature 1200 K) at 0.7 to 2.1 K/ps, under 0.3 GPa, and another, PET-MAD, annealed them. VASP, in r²SCAN+rVV10 without spin, then relaxed each glass's atoms and volume at 0 K. The melts were cooled under a load, which was chosen to bring six trial glasses near their measured densities. So fast a quench leaves more disorder than a real glass has, and the composition may really crystallise or unmix.", "cell": "Number 3 of 6. One cell's values scatter about the glass's.", "atoms_in_the_cell": {"Ge": 23, "Sb": 18, "Se": 11, "Te": 48}, "structure": {"method": "A learned potential's quench, last relaxed in r²SCAN+rVV10 by our DFT code.", "cubic_cell_side_angstrom": 14.862, "positions_angstrom": {"Ge": [[2.11, 0.2, 12.57], [0.81, 8.69, 11.95], [3.09, 3.52, 8.53], [5.35, 13.83, 11.86], [3.59, 12.25, 0.78], [1.77, 11.28, 11.5], [13.38, 7.73, 0.46], [2.31, 8.15, 0.57], [14.61, 5.21, 6.75], [10.6, 1.79, 8.28], [1.4, 0.5, 1.51], [12.68, 13.7, 8.4], [2.21, 14.77, 5.62], [13.58, 13.46, 12.11], [3.82, 6.6, 7.27], [12.55, 10.13, 12.4], [8.1, 6.62, 11.53], [4.37, 8.58, 14.09], [6.96, 10.82, 6.6], [9.94, 4.75, 0.37], [12.01, 7.07, 5.11], [7.83, 8.56, 5.73], [10.29, 0.51, 1.34]], "Sb": [[0.88, 1.9, 8.66], [13.54, 5.83, 13.32], [2.93, 4.04, 0.06], [13.98, 4.48, 2.8], [1.87, 4.35, 4.11], [10.15, 10.58, 10.89], [0.4, 9.31, 6.62], [4.07, 12.46, 8.01], [9.35, 0.47, 4.99], [6.05, 9.75, 2.74], [8.42, 2.55, 12.06], [13.5, 12.69, 5.14], [8.63, 6.54, 3.27], [5.83, 13.47, 4.13], [5.36, 9.34, 10.41], [12.55, 0.97, 0.01], [12.47, 11.78, 1.18], [7.65, 3.59, 1.17]], "Se": [[14.48, 7.11, 2.5], [12.55, 4.64, 5.4], [13.4, 8.0, 11.35], [11.42, 3.28, 14.06], [14.15, 3.94, 8.89], [11.01, 5.91, 2.17], [6.01, 7.46, 4.6], [7.07, 0.83, 3.67], [11.91, 11.82, 6.95], [8.03, 12.35, 5.12], [13.78, 11.63, 10.62]], "Te": [[0.79, 13.05, 7.08], [11.19, 9.28, 0.48], [2.31, 7.65, 5.32], [8.44, 4.47, 9.82], [4.62, 4.23, 6.49], [11.22, 4.05, 9.51], [4.49, 0.35, 6.74], [2.8, 9.92, 9.3], [3.43, 6.08, 1.91], [13.79, 0.95, 2.58], [2.38, 13.81, 10.34], [2.19, 5.93, 9.18], [0.81, 2.31, 11.71], [9.57, 8.15, 9.71], [9.41, 6.41, 6.12], [6.35, 1.18, 10.43], [4.21, 11.06, 13.17], [6.67, 8.25, 0.45], [13.02, 0.97, 11.09], [10.43, 14.63, 9.99], [0.71, 2.05, 5.57], [12.33, 0.96, 6.58], [4.5, 3.24, 10.76], [10.34, 2.4, 3.16], [7.93, 13.42, 12.62], [13.28, 7.46, 7.57], [0.52, 13.53, 14.01], [4.5, 10.67, 5.8], [6.23, 12.47, 1.4], [8.01, 1.01, 0.03], [6.64, 4.27, 13.43], [4.29, 0.44, 13.93], [6.81, 12.03, 8.91], [10.13, 12.93, 2.34], [0.11, 3.71, 0.13], [2.25, 13.55, 3.31], [8.36, 2.14, 7.02], [3.2, 2.38, 2.45], [9.19, 9.34, 3.54], [4.59, 7.1, 11.98], [6.07, 7.54, 8.32], [3.13, 9.96, 2.38], [1.43, 6.28, 12.9], [8.25, 10.67, 12.95], [0.04, 9.74, 14.4], [11.49, 12.89, 13.61], [10.03, 6.65, 13.44], [14.18, 10.14, 4.14]]}}, "density": {"method": "The volume that VASP's r²SCAN+rVV10 gave after the learned potential's quench.", "known_error": "It was about 4% under the measured density in 32 chalcogenide glasses and films.", "g_per_cm3": 5.49}, "thermal_conductivity": {"method": "Calculated by the harmonic theory of Allen and Feldman, in r²SCAN+rVV10 without spin, by our plane-wave PAW DFT code. That relaxed the cell's atoms again at its volume, to 0.003 eV/Å, and found its force constants by perturbation theory, at 300 eV and Γ. They were interpolated to 4×4×4 wavevectors. The long-ranged forces of the Born charges are left out in this cell, where the filled and empty levels at that k-point, which may be a defect's, lie within 0.5 eV, and the levels there are smeared by 0.05 eV. A mode's diffusivity sums its couplings to the others by the heat flux, and we gave that sum's delta function a Gaussian's standard deviation of 0.3 meV, which is four spacings of the lower half of the modes. The modes have Bose–Einstein statistics, and the structure is frozen at every temperature. Anharmonicity, the long free paths of sound waves, any electrons' heat and a film's interfaces are left out.", "known_error": "It usually reads low, and it failed its check on changes. For about 35 chalcogenide glasses and films at room temperature, it gave a median of about 0.75 of the measured value, and 0.6 to 1.15 for eight in ten. Most bulk selenides read about 0.7, as did Ge₂Sb₂Te₅, the best-measured film, while one laboratory's films and two Te-rich glasses mostly read high. It followed the changes among bulk Ge–Ga–Se glasses, but among like tellurides it did worse than assuming none. Other temperatures are unchecked, and many such glasses soften or crystallise below 600 K.", "at_300_k_w_per_m_k": 0.134, "along_x_y_and_z_at_300_k_w_per_m_k": [0.125, 0.141, 0.136], "by_temperature_w_per_m_k": {"100 K": 0.126, "150 K": 0.131, "200 K": 0.133, "250 K": 0.133, "300 K": 0.134, "400 K": 0.135, "500 K": 0.135, "600 K": 0.135}}, "notes_on_the_results": {"remarks": ["3 of the 6 melts showed Bragg peaks at first, and ended amorphous only when cooled again, faster."]}, "run_times": ["r²SCAN+rVV10 relaxation, perturbation theory and Allen–Feldman sums in our DFT code (100 atoms): 2,817 s on 16 vCPUs (AMD EPYC)."]}